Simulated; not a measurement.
{"formula": "ZrIr2", "space_group": "Fd-3m", "property": "electric field gradients and quadrupole couplings", "method": {"name": "r²SCAN", "program": "dft", "known_error": "These runs use's own PAW data, which differ from the ground state's."}, "notes": ["The gradients are for atoms at rest. Vzz is the tensor's principal value of largest size. A coupling is the size of eQVzz/h, for the isotope's tabulated quadrupole moment Q (Stone, IAEA, INDC(NDS)-0833, 2021).", "Spin–orbit coupling is left out, which can move the gradients at and beside Ir. In our tests it moved some heavy elements' by next to nothing, and Bi's in Bi₂Se₃ by over half.", "The remaining notes are on the crystal's structure and ground state.", "A real form can lie above another if it is made at high pressure or temperature. DFT can also misrank two forms, as r²SCAN puts rutile above anatase, and hcp Co above bcc."], "structure": {"origin_choice": 2, "cell": {"a": 7.385}, "sites": [["Zr", "8a", 0.125, 0.125, 0.125], ["Ir", "16d", 0.5, 0.5, 0.5]], "relaxed_in": "r²SCAN", "starting_structure": "a measured one from the Crystallography Open Database"}, "values": {"sites": {"Zr": {"Vzz_1e21_V_per_m2": 0.0}, "Ir": {"Vzz_1e21_V_per_m2": -21.4, "asymmetry": 0.0, "Vzz_axis": "along ⟨111⟩", "isotope": "191Ir", "quadrupole_coupling_size_MHz": 422, "highest_NQR_line_MHz": 211}}}, "ground_state": {"method": "r²SCAN", "program": "dft", "energy_above_hull_meV_per_atom": 117, "magnetic_order": "none"}, "notes_on_the_results": {"notes": ["Among the atoms of Ir, Vzz lies along 4 different directions.", "By Löwdin's projections in the DFT code, Ir's d orbitals hold 7.92 electrons, and dxy + dx²−y² − (dxz + dyz)/2 − dz² is +0.18, with z along the axis of Vzz. These counts move charge from anions to cations, so they compare only between sites with like neighbours, and to about 0.03 electron. A positive imbalance makes Vzz more positive, but uneven p orbitals, which aren't counted, often outweigh it.", "The gradient at Ir is less sure than the known error says.", "The remaining notes are on the crystal's structure and ground state.", "The crystal lies 117 meV per atom above another structure of this formula, one from Alexandria in space group I4_1/amd."]}, "run_times": {"this_property": ["r²SCAN single point with electric field gradients (6 atoms, 16×16×16 k-mesh): 37 s on 4 vCPUs (Intel Xeon).", "r²SCAN single point with electric field gradients on a coarser k-mesh as a check (6 atoms, 12×12×12 k-mesh): 20 s on 4 vCPUs (Intel Xeon).", "r²SCAN single point (6 atoms, 1,024 k-points): 7 s on 4 vCPUs (AMD EPYC).", "Together these used 4.3 vCPU-minutes."]}}